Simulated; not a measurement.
{"property": "adsorption energy", "adsorbate": "Ta(OMe)5", "adsorbate_name": "pentamethoxotantalum", "adsorbate_formula": "C5H15O5Ta", "surface": "α-cristobalite SiO₂(101) with 4.9 single silanols per nm²", "series": ["Adsorption of compounds of Ta on α-cristobalite SiO₂(101) with 4.9 single silanols per nm², changing the ligands", "Adsorption of Ta(OMe)5 on the metals, nitrides and oxides that meet in selective deposition, changing the surface"], "definition": "The energy of the slab with one adsorbate, less those of the relaxed clean slab and the free adsorbate, so that a negative one means binding. It has no zero-point, thermal or spin–orbit term.", "method": "Plane-wave PAW DFT, with a dipole correction and Gaussian smearing of 0.01 eV, extrapolated to none. r²SCAN+rVV10 relaxed the slabs at a cutoff of 570 eV with the Γ point. rev-vdW-DF2, RPBE-D3, HSE06-D3 and ωB97M-V are self-consistent single points on those structures, at 510 eV (570 for ωB97M-V). D3 is the dftd3 library's, with zero damping for RPBE and Becke–Johnson damping for HSE06. The free adsorbate is in a box, at Γ, relaxed from a conformer that the learned potential OrbMol chose. The DFT code's cutoffs are the middle of a smooth edge, and its single points have its search for lower electronic states. The slab's runs have no spin, and that with the adsorbate was tested for a magnetic state.", "slab": "The slab was cut from the bulk crystal, with two sheets of tetrahedra. Its lowest layers are held at the bulk's places, and their cut bonds are capped with H. Its top was annealed with the learned potential PET-MAD-S 1.6, and r²SCAN+rVV10 then chose among several forms. Its cell has 64 O, 32 Si and 16 H, and one adsorbate on one side, which is 0.61 per nm².", "search": "The learned potential PET-MAD with D3 and another learned potential proposed poses from 240 starts and 48 further moves. DFT took a few steps in 10 trials, and went on to relax 4. The search was for the whole molecule, and didn't look for its reactions, whose products may lie much lower. Starts were put in contact, so a barrier may lie between the gas and a structure here.", "known_errors": "Against 14 measured energies of small molecules on hydroxylated silica, r²SCAN+rVV10 failed our check. It missed them by 0.51 eV on average (95% of their mean), mostly binding too strongly, and changes between like cases by 0.30 eV (326%). The other methods' errors in the energies were 83% in rev-vdW-DF2, 78% in RPBE-D3, 101% in HSE06-D3 and 93% in ωB97M-V. All but one of those cases set a powder against the best site of a small patch of glass, which has deep hollows and strained Si. They leave out additions across a Si–O bond, by a rule made after the first results. On quartz, the one crystal, r²SCAN+rVV10's error was 5%. None of those adsorbates had Ta. In 76 adsorptions of molecules on silicon and, less often, its oxide and nitride, mostly weak ones, the mean differences from our values corrected to CCSD(T) were 8% (0.05 eV) for r²SCAN+rVV10, 10% for rev-vdW-DF2, 12% for ωB97M-V, 15% for RPBE-D3 and 17% for HSE06-D3. In 70 random cases, two searches that were at least as thorough as this one differed by over 0.05 eV in five (by up to 1.2 eV, or about 50%), and in a sixth only one of them found a minimum with the molecule whole. So a lower structure is missed in a few per cent or more. In 25 cases, 1.3 to 2 times the area moved the energy by 0.02 eV on average (1%), and 0.19 at most. In 27 cases on nine crystalline faces, a slab half as thick again moved it by 0.01 eV on average (1%) and 0.08 at most, but on rutile TiO₂(110) the thickness moved it by up to 0.3 eV (12%).", "notes": ["The energies count from a single molecule, but its vapour can be largely dimers or larger clusters, from which it would bind less strongly."], "adsorption_energy_eV": {"r²SCAN+rVV10": -1.42, "rev-vdW-DF2": -1.19, "RPBE-D3": -1.09, "HSE06-D3": -1.38, "ωB97M-V": -1.41}, "agreement": "The 5 functionals agree on the sign. They span 0.33 eV, or 23% of r²SCAN+rVV10's value.", "log10_of_the_desorption_rate_per_s": {"about": "Only an estimate, which takes the binding energy for the barrier. Its prefactor of 1e16 per second is assumed, and could be off by two or three powers of ten. Each 0.1 eV of error in the energy is about another, and r²SCAN+rVV10 mostly binds too strongly, so the true rate is probably higher, and may lie outside the range. A reaction may come first.", "150 °C": {"r²SCAN+rVV10": -1, "range_over_the_functionals": [-1, 3]}, "300 °C": {"r²SCAN+rVV10": 4, "range_over_the_functionals": [4, 6]}}, "in_r²SCAN+rVV10": {"geometry": {"about": "A bond here is a distance within 0.4 Å of the sum of two covalent radii, or 0.3 Å with H.", "binding": "Its Ta is bonded to 1 O of the surface. It accepts 2 hydrogen bonds.", "bonds_to_the_surface": {"adsorbate Ta (which had bonds to 5 O) to surface O (which had bonds to 1 H and 1 Si)": {"ang": [2.35], "bond_index_ICOBI": [0.23]}}, "hydrogen_bonds_ang": [{"surface O–H···O": 1.57}, {"surface O–H···O": 2.01}], "height_of_its_lowest_C_over_the_outermost_O_ang": 1.03, "its_most_changed_bonds_free_and_adsorbed_ang": {"Ta–O": [[1.891, 1.962], [1.909, 1.975], [1.918, 1.881], [1.918, 1.936]], "C–O": [[1.396, 1.42], [1.409, 1.399], [1.409, 1.418], [1.407, 1.409]]}, "largest_move_in_the_slab_but_for_H_ang": {"O": 0.35}, "shortest_distance_to_its_periodic_images_ang": 5.98}, "parts_of_the_energy_eV": {"straining_the_slab": 0.29, "straining_the_adsorbate": 0.56, "between_its_periodic_images_without_the_slab": -0.01, "joining_the_two_in_those_shapes": -2.26}, "rVV10's_term_within_the_whole_eV": -0.53, "bader_charges_e": {"net_on_the_adsorbate's_atoms": 0.03, "at_its_closest_bonds_before_and_after": {"adsorbate Ta (which had bonds to 5 O)": [2.96, 3.01], "surface O (which had bonds to 1 H and 1 Si)": [-1.45, -1.46]}}, "dipole_of_the_free_adsorbate_debye": 0.95, "shift_of_the_vacuum_level_on_adsorption_eV": -0.31, "other_relaxed_structures": [{"binding": "No atom of it is within bonding distance of the surface. It accepts 2 hydrogen bonds.", "energy_from_the_same_zero_eV": -1.24}], "structure": {"about": "In Å, from the slab's nearest atom, with z along the outward normal.", "cell_ang": [[12.857, 0.0, 0.0], [-2.052, 12.692, 0.0], [0.0, 0.0, 32.0]], "adsorbate": ["Ta 2.50 0.75 1.81", "C 0.48 -1.54 1.73", "O 0.90 -0.27 1.26", "H -0.46 -1.81 1.24", "H 0.32 -1.50 2.81", "H 1.24 -2.29 1.51", "C 4.65 -1.47 2.05", "O 3.36 -0.95 2.12", "H 5.08 -1.33 1.05", "H 4.65 -2.54 2.27", "H 5.32 -0.97 2.76", "C 2.62 0.80 4.83", "O 1.99 1.07 3.59", "H 2.94 -0.25 4.87", "H 3.50 1.44 4.95", "H 1.92 0.99 5.64", "C 5.52 1.79 1.39", "O 4.21 1.59 1.85", "H 5.60 2.78 0.93", "H 5.79 1.04 0.65", "H 6.22 1.74 2.23", "C 2.36 3.61 0.70", "O 1.76 2.34 0.93", "H 1.65 4.40 0.95", "H 3.25 3.73 1.33", "H 2.65 3.72 -0.35"], "nearest_atoms_of_the_slab": ["H 0.00 0.00 0.00", "H 0.00 2.90 0.13", "O 3.16 0.15 -0.36", "H 4.23 -3.08 -0.31", "H 3.09 -0.82 -0.41", "O -0.66 0.10 -0.74", "O 6.65 -2.97 -0.35", "O 3.32 5.35 -2.37", "O 0.79 5.17 -1.69", "O 1.93 1.75 -2.11", "O -0.69 3.46 -0.26", "O 4.51 1.98 -1.70", "O 3.35 -3.02 -0.72", "Si 3.28 0.95 -1.80", "O 5.66 -1.38 -2.12", "Si 1.84 5.96 -2.62", "Si -0.45 4.12 -1.71", "H 6.96 -3.88 -0.24", "O 7.04 2.13 -2.36", "Si 4.87 5.71 -2.14", "O 0.26 -2.01 -2.17", "O 5.68 4.32 -2.22", "Si 6.98 -2.24 -1.77", "Si 5.58 2.76 -2.63", "Si -0.63 -0.64 -2.15", "O 8.83 3.10 -0.64", "O 5.10 6.41 -0.68", "H 6.01 6.37 -0.35"]}}, "orbital_levels_from_the_vacuum_eV": {"about": "A thin slab's edges differ from a thick crystal's, and may be those of either face. An empty level within 1.2 eV of the vacuum is left out.", "r²SCAN+rVV10": {"clean_slab_over_the_whole_zone": {"highest_filled": -8.31, "lowest_empty": -1.59}, "free_adsorbate": {"highest_filled": -6.45}, "with_the_adsorbate_on_the_mesh": {"highest_filled": -6.37, "lowest_empty": -1.39, "shares_of_those_on_the_adsorbate": [0.98, 0.82]}}, "HSE06": {"clean_slab_over_the_whole_zone": {"highest_filled": -9.17, "lowest_empty": -1.4}, "free_adsorbate": {"highest_filled": -7.28}, "with_the_adsorbate_on_the_mesh": {"highest_filled": -7.18, "shares_of_those_on_the_adsorbate": [0.98]}}}, "runs_below": "They are those on the slab with its adsorbate, and any that ran out of memory. The references' had like inputs, and are left out with their warnings. The first steps were stopped after six on purpose, which the DFT code can call a failure.", "run_times": ["run in the DFT code that needed more memory, 4 runs: 87 to 254 s each on 8 vCPUs (AMD EPYC).", "relaxations with a learned potential, and not DFT (138 atoms): 65 s on one shared H100.", "search for poses with the learned potential PET-MAD-S 1.6.0 and D3 (138 atoms): 2,278 s on 16 vCPUs (AMD EPYC).", "r²SCAN+rVV10 first steps from several poses in the DFT code, 3 runs (138 atoms): 250 to 926 s each on 8 vCPUs (AMD EPYC, Intel Xeon).", "r²SCAN+rVV10 relaxation, 4 runs (138 atoms): 500 to 671 s each on 8 vCPUs (AMD EPYC).", "r²SCAN+rVV10 single point, 3 runs (138 atoms): 141 to 159 s each on 16 vCPUs (AMD EPYC).", "rev-vdW-DF2 and RPBE single points (138 atoms): 73 s on 8 vCPUs (AMD EPYC).", "HSE06 single point (138 atoms): 22 s on one H200.", "ωB97M-V single point (138 atoms): 23 s on one H200."]}